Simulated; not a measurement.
{"formula": "Ni4RhCu7", "space_group": "P-1", "property": "plasma frequency and Fermi velocity", "method": {"name": "r²SCAN", "program": "The DFT code and BoltzTraP2 26.3.1", "known_error": "In our tests on 28 metals, its plasma frequencies missed the measured ones by 13% in the median and were mostly too high, most of all in the magnets Fe and FeSn, at 1.7 and 2.6 times the measured."}, "notes": ["The sums over the Fermi surface are at 300 K, without spin–orbit coupling. The plasma frequency is Drude's, unscreened. All electrons are taken to have one mean free path λ, which isn't calculated. Correlations that make electrons heavier are left out.", "These are the figures of the magnetic order that is given, and can change much with that order.", "The remaining notes are on the crystal's structure and ground state.", "r²SCAN can give a metal moments that are too large, or that the real one lacks, and can choose the wrong order."], "caution": "Some of these results are doubtful; see the notes after them.", "structure": {"cell": {"a": 4.343, "b": 5.083, "c": 6.633, "alpha": 100.73, "beta": 108.47, "gamma": 89.9}, "sites": [["Ni", "2i", 0.0004, 0.8316, 0.3374], ["Ni", "2i", 0.5015, 0.4121, 0.6625], ["Rh", "1a", 0, 0, 0], ["Cu", "1c", 0, 0.5, 0], ["Cu", "2i", 0.0018, 0.3383, 0.3369], ["Cu", "2i", 0.4928, 0.9151, 0.6632], ["Cu", "2i", 0.4975, 0.2563, 0.9988]], "relaxed_in": "r²SCAN", "starting_structure": "a calculated one from the Alexandria database"}, "values": {"plasma_frequency_eV": 2.57, "rms_fermi_velocity_1e5_m_per_s": 2.11, "resistivity_times_mean_free_path_1e-16_ohm_m2": 19.1, "lowest_plasma_frequency_eV": 2.1, "highest_plasma_frequency_eV": 2.82, "resistivity_times_mean_free_path_along_best_axis_1e-16_ohm_m2": 16.3, "resistivity_times_mean_free_path_along_worst_axis_1e-16_ohm_m2": 25.4}, "ground_state": {"method": "r²SCAN", "program": "dft", "energy_above_hull_meV_per_atom": 60, "magnetic_order": "antiferromagnetic", "kind_of_order_is_decided_in_this_method": false}, "notes_on_the_results": {"notes": ["The plasma frequency is 2.82 eV at 20° from [110], 2.73 at 24° from [1−10] and 2.10 at 5° from c, with a root mean square of 2.57. On their own k-mesh, these sums have 0.64 states per eV and atom at the Fermi level.", "The resistivity times λ is 16.3 × 10⁻¹⁶ Ω m² at 22° from the normal to the ac plane, 17.7 at 25° from the normal to the bc plane and 25.4 at 4° from c, with a harmonic mean of 19.1.", "These figures aren't quite converged: between the two densest k-meshes that were used, the lowest, the middle and the highest plasma frequency differ by 0.07, 0.11 and 0.13 eV, and their root mean square by 4%.", "A check of the slopes at some points suggests that the interpolation makes the plasma frequency about 6% too low.", "The remaining notes are on the crystal's structure and ground state.", "The magnetic order is undecided, since the lowest states are too close to rank with confidence."]}, "run_times": {"this_property": ["r²SCAN single point with band energies, 81 runs (24 atoms, 384 k-points, spin-polarised): from 2.9 min to 14 min (both of those: bands at 181 k-points) on 16 vCPUs, summing to 7.3 h.", "BoltzTraP2, band interpolation and Boltzmann transport, 4 runs (24 atoms, 34 bands): from 6 s (136 irreducible k-points) to 47 s (3,042 irreducible k-points) on 4 vCPUs, summing to 71 s.", "BoltzTraP2, band interpolation and Boltzmann transport (24 atoms, 34 bands, 8,318 irreducible k-points): 2.7 min on 32 vCPUs (AMD EPYC).", "Together these used 118 vCPU-hours."]}}